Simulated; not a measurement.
{"formula": "MgGaAl", "space_group": "P-6m2", "property": "optical response and colour of a metal", "method": {"name": "r²SCAN", "program": "dft", "known_error": "In our tests on 21 metals, its reflectance near 633 nm missed the measured one by 4 percentage points in the median, but by 19 to 28 in copper, TiN and AuAl₂, and in an earlier test by 38 in VN."}, "notes": ["The spectrum is that of independent particles, without local fields or spin–orbit coupling. The free electrons' damping isn't calculated, but taken as 0.1 eV. The transitions between bands are smeared by 0.1 eV, and their lifetimes, which would smooth peaks and dips, are left out.", "A reflectance is a flat surface's at normal incidence, and the colour is that of its mirror reflection in daylight. They and ε are means over polarisations. The film is free-standing and has that mean ε, and the sunlight is AM1.5G. The sphere is far smaller than the wavelength, and a value for a range is a mean over photon energy. The dip is the lowest clear local minimum from 390 to 750 nm, and its place is only rough.", "The lowest plasmon is taken as the first energy at which ε₁ rises through zero with an ε₂ under 2, or under 5 if that zero is sharp. The strongest peak of energy loss can lie far higher. Over 8 eV ε₁ often grazes zero, so the plasmon can be many eV wide, and another zero could have counted. Its energy hasn't been tested against measurement."], "caution": "The crystal's structure or ground state is in some doubt; see the notes after the results.", "structure": {"cell": {"a": 4.549, "c": 3.026}, "sites": [["Mg", "1a", 0, 0, 0], ["Ga", "1d", "1/3", "2/3", 0.5], ["Al", "1f", "2/3", "1/3", 0.5]], "relaxed_in": "r²SCAN", "starting_structure": "a calculated one from the Alexandria database"}, "values": {"unscreened_plasma_energy_of_free_electrons_eV": 9.08, "least_unscreened_plasma_energy_over_polarisations_eV": 8.71, "polarisation_of_plasmon_and_onset": "none, as they are those of the mean ε", "lowest_plasmon_eV": 13.86, "interband_onset_eV": null, "reflectance_percent": {"450 nm": 83, "550 nm": 83, "633 nm": 78, "650 nm": 77}, "permittivity_at_633_nm": {"ε1": -27, "ε2": 34}, "dip_in_reflectance": {"wavelength_nm": 420, "reflectance_percent": 71}, "interband_ε2": {"0.5 eV": 59, "0.75 eV": 108, "1 eV": 50, "1.25 eV": 34, "1.5 eV": 35, "2 eV": 32, "3 eV": 11, "5 eV": 2.0}, "plasmonic_quality_−ε1/ε2_at_633_nm": 0.78, "colour_CIELAB": {"L*": 93, "a*": -3, "b*": 1, "C*": 4}, "sunlight_absorbed_by_an_opaque_piece_percent": 16, "daylight_through_a_10_nm_film_percent": 11, "width_of_hyperbolic_range_eV": 0.0, "absorption_of_a_small_sphere_in_water_um2_per_um3": {"400 to 700 nm": 7.5, "700 to 1350 nm": 1.6}, "mean_interband_ε2_from_800_to_2500_nm": 59}, "ground_state": {"method": "r²SCAN", "program": "dft", "energy_above_hull_meV_per_atom": 75, "magnetic_order": "none"}, "notes_on_the_results": {"notes": ["The free electrons' plasma energy is 9.08 eV (9.3 across c and 8.7 along c). With the transitions between bands, the lowest plasmon lies at 13.86 eV, where the mean ε₁ rises through zero and ε₂, with the free electrons' part, is 0.07.", "Up to 8 eV, the mean ε₂ of the transitions between bands has local peaks of 119 at 0.7 eV and 13 at 3.1 eV. It is already over 1 at 0.3 eV, the lowest energy that is looked at, so no onset is given. A clear window, in which it stays under 1 just above the plasmon, is looked for only where the plasmon lies under 5 eV.", "At 633 nm, depending on the polarisation, it reflects 76% across c and 82% along c, a contrast of 6 points.", "Between 0.5 and 5 eV, a small sphere of it in water absorbs with its most prominent peak at 2.85 eV, where its cross-section for each volume is 22 μm² per μm³ and ε is −4.7 + 5.4i for the polarisation that absorbs most. By 5 eV that cross-section has risen further, to 50. The sphere's plasmon needs ε₁ near −3.5 and a small ε₂.", "From 2.94 eV to 3.02 eV, ε₁ is negative for one polarisation and positive for another. But to count as hyperbolic it has to be larger in size than ε₂ in both, and no such range is 0.05 eV wide. Within that stretch it comes nearest at 2.96 eV, where ε is −23 + 9.8i across c and 0.88 + 12i along c.", "The remaining notes are on the crystal's structure and ground state.", "The crystal lies 75 meV per atom above another structure of this formula, one from Alexandria in space group Pnma."]}, "run_times": {"this_property": ["r²SCAN single point with independent-particle optics (3 atoms, 1,400 k-points, 32 bands, k·p interpolation between the k-points): 31 s on 4 vCPUs (Intel Xeon)."]}}